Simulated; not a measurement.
{"formula": "K2ReF6", "space_group": "P-3m1", "property": "a calculation that gave no result", "of": {"calculation": "magnetocrystalline anisotropy", "settings": {"functional": "r2SCAN", "self-consistent": false}}, "method": {"name": "magnetocrystalline anisotropy, for the crystal as relaxed in r²SCAN", "program": "our DFT code"}, "notes": ["The remaining notes are on the crystal's structure and ground state.", "With spin–orbit coupling a gap in r²SCAN is usually too narrow, so it needn't be nearer the real one than the gap without.", "The magnetic orders were compared without spin–orbit coupling, which is strong on Re, and can change which is lowest.", "r²SCAN can choose the wrong magnetic order, or give one to a crystal that really has none."], "caution": "The crystal's structure or ground state is in some doubt; see the notes after the results.", "structure": {"cell": {"a": 5.851, "c": 4.523}, "sites": [["K", "2d", "1/3", "2/3", 0.2909], ["Re", "1a", 0, 0, 0], ["F", "6i", 0.164, 0.836, 0.7699]], "relaxed_in": "r²SCAN", "starting_structure": "a measured one from the Crystallography Open Database"}, "ground_state": {"method": "r²SCAN", "program": "our DFT code", "energy_above_hull_meV_per_atom": 0, "magnetic_order": "antiferromagnetic"}, "notes_on_the_results": {"notes": ["The anisotropy is not settled, since second variation couldn't be solved, and self-consistent runs alone aren't made for an order of so low a symmetry. The finest k-mesh has 36 points, with a smearing of 0.05 eV.", "The remaining notes are on the crystal's structure and ground state.", "Only estimates put some other structures of this formula higher, so one may still be lower. They rest partly on stored DFT results in our DFT code's r²SCAN+rVV10 and VASP's r²SCAN, shifted by a fit to the scale of our DFT code's r²SCAN, and partly on a structure that a learned potential relaxed, and DFT didn't.", "Without a U, the gap in r²SCAN of a compound with moments on an open d shell can be several times too narrow."]}, "run_times": {"this_calculation": ["Our DFT code, r²SCAN single point with force-theorem magnetic anisotropy, stopped by an error (18 atoms, 36 k-points, spin-polarised): 25 s on 16 vCPUs (AMD EPYC).", "Our DFT code, r²SCAN single point (18 atoms, 36 k-points, spin-polarised): 32 s on 4 vCPUs (AMD EPYC).", "pymatgen, Ewald sums of magnetic dipoles: 1 s on 4 vCPUs (Intel Xeon).", "Together these used 8.9 vCPU-minutes."]}}